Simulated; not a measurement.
{"property": "capture of carriers at a defect's level", "host": "diamond", "formula": "C", "space_group": "Fd-3m", "defect": "Si on a site of C next to an interstitial C", "symbol": "Si_C–C_i", "level": "(0/-1)", "series": ["Capture at the levels of Si_C–C_i in diamond", "Capture at the (0/-1) level of Si_C in diamond, alone and with a neighbouring defect", "Capture at the (0/-1) level of C_i in diamond, alone and with a neighbouring defect"], "method": "Every value is calculated by DFT, and not measured, in our plane-wave PAW DFT code. Each is under its method's name: the screened hybrid HSE06; DD-r²SCAN, which is r²SCAN with a share of 1/ε∞ = 0.173 of unscreened exact exchange; the middle-range hybrid HISS; or plain r²SCAN, whose gap is too narrow. The cell has 216 sites, on r²SCAN's lattice, with a shifted 2×2×2 k-mesh and smooth cutoffs centred on 390 eV (HSE06, DD-r²SCAN, HISS and r²SCAN). Each charge's start came from a search of many sites, shapes and spins in r²SCAN and HSE06, on an earlier build, or from further HSE06 relaxations that bettered it. HSE06 relaxed those starts. To find two states that a downhill path joins, one charge's structure is then given the other charge and relaxed. Each method relaxed both states at those spins, and followed each along the line through the minima, with closed shells kept unpolarised. Lower electronic states were searched for at both minima's structures, and not at the other points. The points take a looser SCF tolerance than the default, which moved a test's energy by under 0.2 meV. Where the carrier leaves its orbital on the defect, the difference of the two curves is extended as a straight line. Levels have Kumagai and Oba's correction (Phys. Rev. B 89, 195205), and count from that method's own band edges. Cross-sections follow Alkauskas, Yan and Van de Walle (Phys. Rev. B 90, 075202), on each method's anharmonic curves. All take HSE06's electron–phonon coupling with the bands within 26 meV of the edge, uncorrected for the cell's charge, and a point charge's Sommerfeld factor at HSE06's harmonic mean mass. That analysis is by our own code. There is no spin–orbit coupling, dispersion term, vibrational entropy or narrowing of the gap by vibrations.", "lab_check": {"result": "This kind missed most of the marks that were set before it was compared with measurements. Only its levels passed. The figures are HSE06's, mostly for Si, Ge and GaN, and no gate oxide or silicon nitride was checked.", "levels": "Passed in HSE06 and DD-r²SCAN, and missed in the other two. 55 of 57 were found, and missed by 0.13 eV on average (10% of the gap), and by up to 0.67. DD-r²SCAN's missed by 0.13, HISS's by 0.18 and r²SCAN's by 0.28. Differences within a host missed by 0.14 eV, which is 90% of their mean size, though those over 0.2 eV had the right sign in 93% of pairs. The only three in oxides (Ga₂O₃ and ZnO) were all about 0.4 eV too shallow (34 to 71% of their depth). HSE06's gaps of GaN and AlN are 8% too narrow, and the other hybrids' 5 to 16% too wide. Oxides' gaps may be further off.", "relaxation_energies": "Missed. 20 were too large by 0.17 eV on average (53% of the measured mean), as an offset and not a factor, and the other hybrids' were larger still. In GaN about 0.07 eV of that comes from how the measured ones are defined. Changes within a host were good to 28%, and those over 0.1 eV had the right sign in 96% of pairs. Ten phonon energies were 37% too low, largely as they leave out the ions beyond the cell.", "light": "Missed. All 16 energies were too low, by 0.45 eV on average (17%; DD-r²SCAN's missed by 12% and HISS's by 11%) and by up to 1.3 in ZnO, though changes over 0.2 eV within a host all had the right sign. Ten widths in GaN were within 11% on average, but their order was unreliable.", "cross_sections": "Missed badly. 30 of 44 got a value. The 16 that release under three times their relaxation energy were off by a median factor of 10, and by up to 10⁵. The other 14 were off by a median factor of about 6,000, and by up to 10¹⁰ or more, nearly all too low, as were all 7 at attractive centres.", "barriers": "Missed. The cross-sections' own had a value for only 11, which missed by 0.02 eV on average, or as much as their size. Of the 16 classical barriers on the curves, 8 were under 0.1 eV, and the rest were 0.12 to 2.3 eV. So a high barrier or a small cross-section here doesn't show that the real capture is slow."}, "known_error": "A random sample, of 69 levels of 25 defects, was repeated in HSE06 in a cell about twice as large, at one k-point. In gaps over 2 eV the levels moved by 0.3% of the gap on average, the relaxation energies by 1.5% of their mean and the barriers by 5% of theirs. In narrower gaps those were 1.3%, 7% and 27%, the last mostly in a few cases. Cross-sections typically moved under twofold, but at worst by over 10⁵ (in Ge). By the later, fuller set of those repeats, about one in nine distances between the minima, and one in seven Huang–Rhys factors, moved by 10% or more. Searching 26 crossings in all coordinates changed their barriers by about 20% of their mean, and lowered 5 by over 0.1 eV. In a small cell, VASP's HSE06 repeated 172 sums of the two relaxation energies to 0.3% of their mean in the wider gaps, and to 0.5% in the narrower. In one more it ended in another electronic state, and was 55% higher. A barrier that rests on an extended curve is rough. Searching 61 defects again, with three times the random moves, found a lower state at 7 of their 183 stable charges (4%).", "definitions": "Q is the mass-weighted distance along the straight line from the higher charge's minimum (x = 0) to the lower's (x = 1). A charge's relaxation energy is its energy at the other's structure above its own minimum. Its phonon energy is from the cell's curvature along Q about that minimum, and its Huang–Rhys factor counts the phonons in its relaxation. A barrier on the curves is the least classical energy at which the two states meet, with the carrier at its band's edge. Tunnelling or a crossing off the line can make a real activation energy far lower, and a repulsive centre's field adds to it. Marcus's is (released − λ)²/4λ, for the mean relaxation energy λ, where the two are within twofold. A capture is inverted if it releases more than the final charge's relaxation energy. Light's energies are vertical ones, between the level and that band's edge. They're given where they lie in the gap and both charges keep the carrier on the defect, and don't show that it glows. A width is at half height, for a Gaussian. It takes one vibration along the line for all those in the cell, and so is narrower than they would give wherever soft and stiff ones both take part. A cross-section is for direct capture by many phonons alone, into one final structure, and is the coefficient over √(3kT/m), with the density-of-states mass. It leaves out capture through excited or hydrogen-like states, other vibrations, Auger capture and light, so a real one can be far larger. The carrier is taken to be in its band, though many oxides trap holes by themselves. A host's atom between the sites, with an empty site beside it, has sometimes just swung aside by about 1 Å, with its bonds whole. A small v is a vacancy.", "notes_with_values_in_HSE06_unless_they_name_another_method": ["Some of these results are doubtful; see the notes after them."], "band_gap_eV": {"HSE06": 5.29, "DD-r²SCAN": 5.59, "HISS": 6.02, "r²SCAN": 4.36}, "level_above_valence_band_eV": {"HSE06": 2.5, "DD-r²SCAN": 2.72, "HISS": 2.94, "r²SCAN": 2.07}, "distance_between_the_minima_u½Å": {"HSE06": 1.31, "DD-r²SCAN": 1.37, "HISS": 1.41, "r²SCAN": 1.32}, "longest_move_of_an_atom_Å": {"HSE06": 0.19, "DD-r²SCAN": 0.2, "HISS": 0.21, "r²SCAN": 0.2}, "states": [{"charge": 0, "net_spin_μB": 0, "structure_in_HSE06": "One Si lies on a 4-fold site of C, with 4 C at 1.74 to 1.77 Å. One C lies 0.67 Å from a 4-fold site of C, with 3 C at 1.31 to 1.39 Å. Those two atoms are 2.58 Å apart. Of the host's other atoms, these have drawn apart: C–C from 1.54 to 2.32 Å and C–C from 1.54 to 2.14 Å.", "relaxation_energy_eV": {"HSE06": 0.47, "DD-r²SCAN": 0.74, "HISS": 0.82, "r²SCAN": 0.58}, "phonon_energy_meV": {"HSE06": 55, "DD-r²SCAN": 56, "HISS": 56, "r²SCAN": 55}, "Huang_Rhys_factor": {"HSE06": 8.5, "DD-r²SCAN": 13.0, "HISS": 14.0, "r²SCAN": 10.0}}, {"charge": -1, "net_spin_μB": 1, "structure_in_HSE06": "One Si lies 0.30 Å from a 4-fold site of C, with 5 C at 1.75 to 1.96 Å. One C lies 0.69 Å from a 4-fold site of C, with 3 C at 1.33 to 1.45 Å and 1 Si at 1.96 Å. Those two atoms are 1.96 Å apart. Of the host's other atoms, these have drawn apart: C–C from 1.54 to 2.22 Å and C–C from 1.54 to 2.22 Å.", "relaxation_energy_eV": {"HSE06": 0.8, "DD-r²SCAN": 0.85, "HISS": 0.92, "r²SCAN": 0.77}, "phonon_energy_meV": {"HSE06": 77, "DD-r²SCAN": 78, "HISS": 79, "r²SCAN": 76}, "Huang_Rhys_factor": {"HSE06": 10.0, "DD-r²SCAN": 11.0, "HISS": 12.0, "r²SCAN": 10.0}}], "electron_capture": {"reaction": "Si_C–C_i(0) + e⁻ → Si_C–C_i(-1)", "centre": "neutral", "energy_released_eV": {"HSE06": 2.79, "DD-r²SCAN": 2.86, "HISS": 3.08, "r²SCAN": 2.29}, "barrier_on_the_curves_eV": {"HSE06": "not found, as the level stops moving", "DD-r²SCAN": "not found, as the level stops moving", "HISS": "not found, as the level stops moving", "r²SCAN": "not found, as the level stops moving"}, "Marcus's_barrier_eV": {"HSE06": 1.84, "DD-r²SCAN": 1.34, "HISS": 1.4, "r²SCAN": 0.97}, "emitted_light_eV": {"HSE06": 2.0, "DD-r²SCAN": 2.01, "HISS": 2.16, "r²SCAN": 1.52}, "its_width_at_0_K_eV": {"HSE06": 0.45, "DD-r²SCAN": 0.45, "HISS": 0.46, "r²SCAN": 0.43}, "absorbed_light_that_frees_the_carrier_eV": {"HSE06": 3.26, "DD-r²SCAN": 3.61, "HISS": 3.9, "r²SCAN": 2.87}, "no_cross_section": "The curves give none."}, "hole_capture": {"reaction": "Si_C–C_i(-1) + h⁺ → Si_C–C_i(0)", "centre": "attractive", "energy_released_eV": {"HSE06": 2.5, "DD-r²SCAN": 2.72, "HISS": 2.94, "r²SCAN": 2.07}, "barrier_rests_on_an_extended_curve_in": "r²SCAN", "barrier_on_the_curves_eV": {"HSE06": "not found, as too few points count", "DD-r²SCAN": "not found, as too few points count", "HISS": "not found, as too few points count"}, "Marcus's_barrier_eV": {"HSE06": 1.38, "DD-r²SCAN": 1.16, "HISS": 1.23, "r²SCAN": 0.72}, "emitted_light_eV": {"HSE06": 2.03, "DD-r²SCAN": 1.98, "HISS": 2.12, "r²SCAN": 1.49}, "its_width_at_0_K_eV": {"DD-r²SCAN": 0.42, "HISS": 0.45}, "absorbed_light_that_frees_the_carrier_eV": {"HSE06": 3.3, "DD-r²SCAN": 3.57, "HISS": 3.86, "r²SCAN": 2.84}, "doubts_on_the_cross_section": "An attractive centre often captures much faster through its hydrogen-like states.", "direct_multiphonon_cross_section_at_300_K_cm²": {"r²SCAN": 9.7e-20}, "in_HSE06": {"coupling_eV_per_u½Å": 0.074, "coupling_taken_at": "Si_C–C_i(0)", "Sommerfeld_factor_at_300_K": 16.0}}, "agreement_between_methods": {"the_level_lies": {"in the gap's lower half": "HSE06, DD-r²SCAN, HISS and r²SCAN"}, "the_electron's_capture_is": {"inverted": "HSE06, DD-r²SCAN, HISS and r²SCAN"}, "the_hole's_capture_is": {"inverted": "HSE06, DD-r²SCAN, HISS and r²SCAN"}, "range_of_λ_among_the_hybrids_as_percent_of_its_mean": 31}, "atoms_in_HSE06": {"orbital_that_takes_the_carrier": "By Löwdin's projections at x = 0.5 and one k-point, which can make like atoms differ, it has 52% on C2 (mostly p) and 11% on C4 (mostly p), and 2% on the half of the atoms that is furthest from the defect.", "bonds_and_near_distances_that_change_most_Å_from_0_to_-1": ["Si1–C2 2.335 → 1.963", "C7–Si1 1.772 → 1.877", "C10–C4 1.471 → 1.445", "C9–C4 1.471 → 1.445", "C1–C2 1.307 → 1.330", "C8–C2 1.426 → 1.447"], "columns": "atom | place at x = 0, in Å from the defect's middle | move to x = 1, in Å | moments at x = 0 and 1, in μB", "nearest_atoms": ["C1 | 0.88 0.88 0.34 | -0.03 -0.03 0.01 | -0.42 0.47", "Si1 | -0.88 -0.88 -0.34 | 0.13 0.13 -0.04 | 0.05 0.01", "C2 | 0.71 0.71 -0.95 | -0.14 -0.14 0.02 | 0.37 0.05", "C3 | 1.80 1.80 0.78 | -0.02 -0.02 -0.02 | -0.03 0.05", "C4 | -0.01 -0.01 0.93 | 0.00 0.00 0.10 | 0.03 0.04", "C5 | 0.05 -1.95 -1.35 | 0.00 -0.02 -0.01 | 0.01 0.00", "C6 | -1.95 0.05 -1.35 | -0.02 0.00 -0.01 | 0.01 0.00", "C7 | -1.93 -1.93 0.64 | 0.04 0.04 -0.04 | 0.01 0.00", "C8 | 1.74 -0.15 -1.44 | -0.01 0.01 0.00 | 0.00 0.04", "C9 | -1.00 0.85 1.59 | 0.00 0.00 0.04 | -0.02 0.03", "C10 | 0.85 -1.00 1.59 | 0.00 0.00 0.04 | -0.02 0.03"]}, "curves_in_HSE06": {"columns": "x | Q in u½Å | the cell's energy in eV above its own minimum, of Si_C–C_i(0) | of Si_C–C_i(-1). Brackets mark a point that the curve leaves out, as one charge's electrons are changing their state there or before it, and a dash one that wasn't obtained.", "points": ["-1.95 | -2.57 | 2.629 | (4.511)", "-1.47 | -1.94 | 1.425 | 3.276", "-0.98 | -1.29 | 0.608 | 2.288", "-0.47 | -0.61 | 0.135 | 1.447", "0.00 | 0.00 | 0.000 | 0.797", "0.25 | 0.33 | 0.040 | 0.495", "0.50 | 0.66 | 0.163 | 0.245", "0.75 | 0.99 | 0.370 | 0.068", "1.00 | 1.31 | (0.469) | 0.000", "1.37 | 1.80 | (0.717) | 0.198", "1.62 | 2.13 | (1.196) | 0.644", "1.87 | 2.46 | (2.037) | 1.448", "2.11 | 2.77 | (3.285) | 2.658"]}, "host_crystal": {"primitive_cell_Å": ["0.0000 1.7799 -1.7799", "-1.7799 -1.7799 0.0000", "0.0000 1.7799 1.7799"], "supercell_matrix": [[-3, 0, 3], [-3, 0, -3], [-3, -6, -3]], "nearest_image_Å": 10.7, "means_over_directions_in_r²SCAN": {"optical_permittivity": 5.78, "static_permittivity": 5.78}, "masses_of_one_band_and_valley_in_HSE06": {"electron": {"density_of_states": 0.48, "harmonic_mean": 0.37}, "hole": {"density_of_states": 0.61, "harmonic_mean": 0.33}}}, "notes_on_the_results": {"notes_with_values_in_HSE06_unless_they_name_another_method": ["Si_C–C_i(0) has opposed moments, and may be a broken-symmetry stand-in for its true spin state.", "When the lowest Si_C–C_i(-1) was given a hole, it relaxed to a state 0.23 eV above the lowest Si_C–C_i(0).", "In HSE06, DD-r²SCAN, HISS and r²SCAN the level stops moving along the line before it reaches the conduction band. An excited state, which an extended curve may follow, or other motions could still take it there, so this doesn't show that electrons are captured slowly.", "In HSE06 and r²SCAN the carrier changes its orbital on the defect between the minima. The curves keep to one orbital, so barriers beyond that change are less sure."]}, "run_times": ["HSE06 relaxation and search for lower electronic states in our DFT code, 4 runs (217 atoms): 31 to 39 s each on one H100.", "HSE06 in our DFT code: both charges' relaxations, the points of both curves, and the searches for lower electronic states (217 atoms): 236 s on one H100.", "HSE06 relaxation of the perfect supercell, and band edges in the primitive cell, in our DFT code (216 atoms): 9 s on one H200.", "HSE06 electron–phonon couplings with the band edges in our DFT code (217 atoms): 127 s on one H100.", "DD-r²SCAN in our DFT code: both charges' relaxations, the points of both curves, and the searches for lower electronic states (217 atoms): 234 s on one H100.", "DD-r²SCAN relaxation of the perfect supercell, and band edges in the primitive cell, in our DFT code (216 atoms): 15 s on one H200.", "HISS in our DFT code: both charges' relaxations, the points of both curves, and the searches for lower electronic states (217 atoms): 257 s on one H100.", "HISS relaxation of the perfect supercell, and band edges in the primitive cell, in our DFT code (216 atoms): 27 s on one H200.", "r²SCAN in our DFT code: both charges' relaxations, the points of both curves, and the searches for lower electronic states (217 atoms): 1,183 s on 32 vCPUs (AMD EPYC 9755).", "r²SCAN relaxation of the perfect supercell, and band edges in the primitive cell, in our DFT code (216 atoms): 27 s on 32 vCPUs (Intel Xeon)."]}